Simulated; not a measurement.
{"material": "amorphous SiO₂/largely crystalline HfO₂ with an oxide layer of 75% Ba and 25% Sc", "family": "dipole layers between amorphous silica and largely crystalline hafnia", "design": {"dopant": "Ba", "codopant": "Sc", "share": 25}, "added_cations_1e14_per_cm2": {"Ba": 5.44, "Sc": 1.81}, "method": "Learned potentials made this structure. NEP89 quenched the two films, and PET-MAD relaxed them, and then, with every mass set to 25 u, melted the middle of the stack at 5000 K, held it at 3200 K for 4.5 ps, cooled it to 1400 K in 9 ps and then to 100 K, and relaxed it. r²SCAN at 500 eV (PAW, Γ point, dipole correction) then relaxed it for up to 12 steps, towards 0.12 eV/Å. Atoms tagged 0 stayed where the potentials put them, and those tagged 2 moved as one body. The undoped stacks' and crystalline oxides' values were calculated beforehand in the DFT code, with the same PAW files. A threshold shift is the vacuum step of a blank, which is the same stack with a layer of HfO₂, less this stack's.", "check_against_measurements": "This method missed its check: for six elements, differences between mean shifts were 0.32 V off, where 0.25 was allowed and predicting no change gives 0.44. That supports a large change's direction, and not its size. The other quantities are unchecked. No measured shift was compared for Ba. Measured with Sc alone, in other stacks: −0.05 V for a whole film of its oxide, with fixed charge taken out (Adachi et al., ECS Transactions 11(4), 157, 2007).", "limits": "There is no silicon channel, gate metal or fixed charge, and the layer was put at the interface by hand. The potentials have no explicit long-range electrostatics. PET-MAD's energies favour large dipoles more than r²SCAN's do, so it probably exaggerates differences between layers. The slab's free faces can set its gap. The melt's height is fixed by an assumed volume for each oxide, which the added thickness mostly repeats.", "note": "This is one small glass. Its step scatters from glass to glass by 0.6 to 1.2 V, depending on the layer, so only the mean of many is a prediction. A state's shares are as the DFT code divides it among the atoms, and another division would give other shares.", "zero_of_the_shifts": "The blank only adds HfO₂ to HfO₂, which should shift nothing, yet its vacuum step lies 0.26 ± 0.05 V from that of the stack with no layer, for an unknown cause. So the zero of these shifts is unsure by about that much, and those from the blank were mostly more negative than the measured ones.", "threshold_shift_of_all_cells_V": {"mean": -1.13, "standard_error": 0.088, "cells": 126, "mean_from_the_stack_with_no_layer": -0.873}, "r2SCAN": {"vacuum_step_hafnia_less_silica_eV": -0.371, "slab_gap_eV": 4.364, "highest_filled_state_shares": {"O": 0.95, "Si": 0.0, "Hf": 0.05, "Ba": 0.0, "Sc": 0.0}, "lowest_empty_state_shares": {"O": 0.69, "Si": 0.29, "Hf": 0.01, "Ba": 0.01, "Sc": 0.0}, "threshold_shift_V": -1.632, "largest_force_left_eV_per_angstrom": 0.103, "dopants": {"Ba": {"effective_coordination_number": 6.46, "oxygen_bond_angstrom": 2.773, "share_of_its_oxygens_on_Si": 0.55, "share_of_its_oxygens_on_Hf": 0.48}, "Sc": {"effective_coordination_number": 5.1, "oxygen_bond_angstrom": 2.08, "share_of_its_oxygens_on_Si": 0.33, "share_of_its_oxygens_on_Hf": 0.56}}, "Si_O_Si_bridges": 43, "oxygens_on_one_Si": 10, "O_O_bonds": 0}, "structure_from_the_learned_potentials": {"cell_angstrom": [10.5, 10.5, 30.0], "elements": "O O Si O Si Si Si O O O O Si O O O O O O O Si O Si O Si O Si Si O O Si O Si O O O O O Si O O Si O Si Si O O Si O O O O Si Si O O O Si O Si O O O O O O O O Si O Si Si O Hf O O Hf O Hf O O Hf O Hf O O O O O Hf Hf O O Hf O O O O Hf O O Hf O O O O O O O Hf Hf O O O O Hf O Hf O Hf Hf O O Hf Hf Hf O O Hf O O Hf O Hf O O O O Hf O Hf O O O O Ba O Ba O O Sc O O Ba O Ba Ba O O O Sc Ba", "tags": "01110001101101101001010101101101101111000100010111111011000110001001110122111111122221211221121121211211112212212122222112221121222221112211212111111111111111111", "positions_angstrom": [[1.367, 3.552, 9.154], [0.64, 5.335, 11.101], [6.708, 5.142, 9.707], [2.685, 3.848, 11.544], [2.68, 0.043, 7.359], [1.785, 3.06, 7.658], [7.221, 2.867, 6.043], [6.072, 8.202, 12.279], [8.782, 9.184, 11.121], [1.906, 1.447, 7.591], [6.363, 0.073, 11.43], [5.172, 5.62, 13.849], [5.672, 4.278, 8.746], [0.549, 1.758, 15.491], [4.287, 6.423, 12.723], [3.459, 10.0, 8.705], [3.856, 0.749, 15.214], [0.466, 3.497, 6.733], [2.461, 7.602, 8.685], [3.282, 0.549, 13.729], [6.526, 1.433, 5.642], [0.247, 0.536, 14.446], [8.234, 2.994, 7.395], [7.735, 10.322, 10.572], [9.153, 5.465, 6.665], [5.015, 7.202, 11.52], [9.989, 1.402, 11.729], [6.089, 9.77, 6.876], [8.584, 1.215, 10.862], [5.698, 9.731, 12.694], [8.081, 5.749, 8.983], [10.426, 9.2, 10.934], [0.242, 2.753, 11.351], [5.876, 3.805, 6.256], [1.711, 0.172, 13.797], [0.467, 7.898, 11.659], [5.805, 6.282, 10.456], [1.256, 3.877, 10.758], [10.291, 7.312, 7.978], [7.688, 7.738, 7.453], [4.943, 3.433, 7.566], [0.92, 3.066, 17.701], [8.811, 6.591, 7.786], [9.366, 3.856, 6.513], [3.839, 0.305, 6.211], [3.898, 8.138, 10.798], [5.399, 0.698, 6.608], [4.101, 9.891, 12.905], [8.869, 6.317, 11.954], [4.661, 4.074, 13.556], [0.443, 0.133, 11.449], [0.024, 6.41, 12.17], [7.954, 5.03, 12.363], [5.242, 8.067, 8.666], [7.281, 4.325, 11.012], [2.198, 3.695, 14.262], [3.756, 8.474, 9.237], [8.5, 3.417, 5.123], [6.584, 8.789, 8.043], [6.731, 5.652, 13.307], [0.282, 6.399, 13.728], [1.533, 9.385, 7.062], [3.312, 3.668, 7.356], [7.314, 9.8, 9.092], [6.454, 10.23, 14.006], [0.505, 9.265, 9.455], [5.182, 1.82, 7.798], [0.251, 1.733, 17.117], [8.698, 3.953, 13.237], [3.179, 3.446, 13.057], [1.046, 8.33, 8.241], [9.704, 1.221, 13.333], [8.419, 9.567, 23.342], [4.921, 0.503, 24.87], [1.321, 6.8, 20.441], [1.545, 10.479, 19.581], [1.003, 0.401, 17.664], [4.956, 5.209, 19.526], [8.41, 9.2, 21.244], [9.059, 6.968, 17.006], [10.009, 3.191, 20.579], [10.166, 5.435, 23.061], [1.415, 4.316, 23.346], [3.169, 0.179, 23.058], [3.167, 5.426, 23.052], [8.211, 4.185, 17.06], [10.169, 0.184, 23.05], [6.345, 6.133, 18.357], [1.588, 5.294, 18.974], [6.669, 6.902, 24.443], [1.417, 0.501, 24.871], [4.882, 9.201, 21.208], [4.944, 10.363, 19.394], [1.414, 2.943, 24.82], [3.442, 6.478, 19.077], [10.062, 4.781, 19.296], [4.914, 2.945, 24.824], [8.419, 5.737, 18.279], [3.167, 2.901, 22.864], [9.133, 1.54, 17.187], [6.777, 2.73, 20.742], [8.416, 5.755, 24.877], [6.261, 8.783, 19.056], [1.471, 4.092, 21.124], [1.467, 9.283, 21.29], [3.252, 3.971, 19.089], [10.168, 8.158, 22.864], [6.668, 8.156, 22.86], [6.77, 7.954, 20.753], [10.169, 6.905, 24.449], [4.918, 5.753, 24.866], [0.091, 9.037, 19.182], [10.169, 2.908, 22.863], [8.342, 4.099, 21.313], [3.169, 6.9, 24.439], [3.168, 8.152, 22.855], [10.17, 1.651, 24.444], [6.67, 0.184, 23.053], [6.669, 1.649, 24.448], [2.978, 2.746, 20.706], [8.467, 2.086, 19.771], [8.419, 0.501, 24.87], [1.418, 9.566, 23.342], [3.168, 1.65, 24.448], [10.151, 7.99, 20.76], [8.473, 6.946, 20.075], [8.418, 8.197, 24.816], [3.233, 7.8, 20.699], [4.917, 8.194, 24.814], [8.42, 2.943, 24.818], [4.918, 4.312, 23.345], [6.669, 5.431, 23.054], [8.418, 4.318, 23.348], [1.035, 1.681, 20.551], [6.105, 0.682, 17.924], [5.138, 6.646, 20.937], [1.42, 8.195, 24.815], [4.92, 9.566, 23.342], [4.872, 3.902, 21.179], [7.344, 2.458, 17.499], [1.42, 5.754, 24.872], [5.616, 1.186, 20.693], [6.663, 2.904, 22.867], [1.46, 5.92, 17.2], [6.796, 2.274, 13.389], [6.824, 8.732, 16.144], [8.538, 9.557, 17.85], [3.125, 9.181, 19.255], [6.333, 2.138, 15.863], [5.55, 7.515, 16.906], [5.073, 6.166, 15.341], [6.212, 3.525, 18.951], [1.75, 8.364, 16.467], [4.303, 9.001, 16.778], [10.407, 4.523, 15.342], [8.397, 8.027, 14.272], [3.618, 1.877, 12.853], [3.288, 1.204, 19.417], [10.143, 9.733, 15.129], [5.583, 10.408, 16.009], [3.426, 3.008, 16.483]]}, "structure_after_r2SCAN": {"cell_angstrom": [10.5, 10.5, 30.0], "elements": "O O Si O Si Si Si O O O O Si O O O O O O O Si O Si O Si O Si Si O O Si O Si O O O O O Si O O Si O Si Si O O Si O O O O Si Si O O O Si O Si O O O O O O O O Si O Si Si O Hf O O Hf O Hf O O Hf O Hf O O O O O Hf Hf O O Hf O O O O Hf O O Hf O O O O O O O Hf Hf O O O O Hf O Hf O Hf Hf O O Hf Hf Hf O O Hf O O Hf O Hf O O O O Hf O Hf O O O O Ba O Ba O O Sc O O Ba O Ba Ba O O O Sc Ba", "tags": "01110001101101101001010101101101101111000100010111111011000110001001110122111111122221211221121121211211112212212122222112221121222221112211212111111111111111111", "positions_angstrom": [[1.367, 3.552, 9.154], [0.707, 5.106, 11.206], [6.727, 5.102, 9.688], [2.769, 3.516, 11.454], [2.68, 0.043, 7.359], [1.785, 3.06, 7.658], [7.221, 2.867, 6.043], [6.137, 7.967, 12.259], [8.763, 8.973, 11.037], [1.906, 1.447, 7.591], [6.373, -0.122, 11.455], [5.137, 5.39, 13.775], [5.672, 4.278, 8.746], [0.784, 1.279, 15.736], [4.284, 6.234, 12.653], [3.459, 10.0, 8.705], [3.851, 0.327, 15.241], [0.466, 3.497, 6.733], [2.461, 7.602, 8.685], [3.376, 0.249, 13.726], [6.526, 1.433, 5.642], [0.406, 0.24, 14.482], [8.234, 2.994, 7.395], [7.755, 10.186, 10.608], [9.153, 5.465, 6.665], [5.002, 7.081, 11.488], [10.032, 1.227, 11.864], [6.089, 9.77, 6.876], [8.596, 1.044, 11.042], [5.799, 9.48, 12.715], [8.081, 5.749, 8.983], [10.407, 9.008, 10.928], [0.311, 2.504, 11.313], [5.876, 3.805, 6.256], [1.799, 0.022, 13.677], [0.447, 7.664, 11.588], [5.792, 6.212, 10.4], [1.296, 3.673, 10.775], [10.291, 7.312, 7.978], [7.688, 7.738, 7.453], [4.943, 3.433, 7.566], [0.526, 2.146, 18.255], [8.811, 6.591, 7.786], [9.366, 3.856, 6.513], [3.839, 0.305, 6.211], [3.911, 8.068, 10.786], [5.399, 0.698, 6.608], [4.203, 9.586, 12.937], [8.889, 6.097, 11.984], [4.646, 3.845, 13.474], [0.374, -0.118, 11.597], [0.043, 6.2, 12.21], [7.937, 4.818, 12.321], [5.242, 8.067, 8.666], [7.277, 4.214, 10.936], [2.168, 3.278, 14.112], [3.756, 8.474, 9.237], [8.5, 3.417, 5.123], [6.584, 8.789, 8.043], [6.718, 5.399, 13.297], [0.298, 6.146, 13.77], [1.533, 9.385, 7.062], [3.312, 3.668, 7.356], [7.314, 9.8, 9.092], [6.591, 9.929, 14.015], [0.505, 9.265, 9.455], [5.182, 1.82, 7.798], [0.125, 0.968, 17.226], [8.67, 3.676, 13.117], [3.234, 3.114, 12.968], [1.046, 8.33, 8.241], [9.888, 1.167, 13.503], [8.329, 8.555, 23.234], [4.831, -0.509, 24.761], [1.274, 5.844, 20.415], [1.427, 9.54, 19.578], [0.718, -0.453, 17.732], [4.893, 4.327, 19.421], [8.336, 8.268, 21.118], [8.957, 6.309, 16.935], [9.964, 2.287, 20.298], [10.076, 4.423, 22.952], [1.324, 3.304, 23.238], [3.079, -0.833, 22.949], [3.077, 4.414, 22.943], [8.255, 3.453, 16.913], [10.079, -0.828, 22.941], [6.196, 5.293, 18.142], [1.502, 4.368, 18.935], [6.579, 5.89, 24.334], [1.327, -0.511, 24.762], [4.77, 8.276, 21.044], [4.817, 9.438, 19.116], [1.324, 1.931, 24.712], [3.337, 5.559, 18.992], [9.932, 4.156, 19.26], [4.824, 1.932, 24.716], [8.309, 5.003, 18.142], [3.076, 1.888, 22.756], [9.041, 0.781, 16.909], [6.696, 1.787, 20.638], [8.326, 4.743, 24.768], [6.184, 7.884, 18.887], [1.377, 3.163, 20.957], [1.366, 8.291, 21.199], [3.189, 3.043, 18.967], [10.077, 7.146, 22.755], [6.578, 7.144, 22.751], [6.637, 7.105, 20.668], [10.078, 5.893, 24.34], [4.828, 4.741, 24.757], [0.031, 7.99, 19.094], [10.079, 1.896, 22.754], [8.309, 3.069, 21.189], [3.079, 5.888, 24.33], [3.078, 7.14, 22.747], [10.079, 0.639, 24.336], [6.58, -0.829, 22.944], [6.579, 0.637, 24.339], [2.879, 1.817, 20.603], [8.382, 1.197, 19.493], [8.329, -0.511, 24.762], [1.328, 8.554, 23.233], [3.078, 0.637, 24.34], [10.042, 6.933, 20.654], [8.261, 6.036, 20.001], [8.327, 7.184, 24.707], [3.131, 6.878, 20.603], [4.827, 7.182, 24.705], [8.33, 1.931, 24.709], [4.827, 3.3, 23.237], [6.579, 4.419, 22.946], [8.328, 3.306, 23.239], [0.949, 0.715, 20.572], [6.139, -0.017, 17.842], [5.084, 5.71, 20.834], [1.33, 7.183, 24.706], [4.829, 8.554, 23.233], [4.789, 2.914, 21.053], [7.333, 1.766, 17.446], [1.33, 4.742, 24.763], [5.702, 0.168, 20.438], [6.573, 1.892, 22.758], [1.458, 4.891, 17.085], [6.783, 2.019, 13.473], [6.787, 8.235, 16.107], [8.461, 8.952, 18.051], [2.954, 8.22, 19.136], [6.174, 1.653, 15.868], [5.574, 7.014, 16.968], [4.948, 5.858, 15.28], [6.24, 2.772, 18.898], [1.648, 7.517, 16.55], [4.346, 8.607, 17.006], [10.348, 3.963, 15.173], [8.46, 7.702, 14.35], [3.818, 1.582, 12.88], [3.182, 0.23, 19.41], [10.308, 9.355, 14.955], [5.589, 9.934, 15.98], [3.511, 2.688, 16.291]]}, "run_times": ["melt and quench of 2 cells with the learned potential PET-MAD, 64 runs (161 atoms): 2,143 to 4,355 s each on 4 vCPUs (AMD EPYC, Intel Xeon).", "r²SCAN relaxation, 127 runs (161 atoms): 105 to 1,159 s each on 16 vCPUs (AMD EPYC, Intel Xeon).", "HSE06 single point, 4 runs (161 atoms): 403 to 1,160 s each on 16 vCPUs (AMD EPYC, Intel Xeon)."]}